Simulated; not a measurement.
{"formula": "BaH(OH)", "space_group": "P4/nmm", "property": "spin–orbit splittings at the band edges", "method": {"name": "r²SCAN with spin–orbit coupling", "program": "dft", "known_error": "In our tests on 11 semiconductors with no atom heavier than tellurium, r²SCAN's split-off energies were typically 5% under the measured ones (in Carrier and Wei, arXiv:cond-mat/0403409), while its gaps are usually too narrow, and its spin splittings have had only one test against measurement (Sakano et al., arXiv:1205.3005)."}, "notes": ["The bands, and so the gap, were made self-consistent with spin–orbit coupling, with no atom moved.", "The crystal has an inversion, which with time reversal keeps every level twofold, so no band's spins are split.", "The remaining notes are on the crystal's structure and ground state.", "The gap in r²SCAN is typically 20 to 30% too narrow, by our tests."], "values": {"r²SCAN_gap_without_the_coupling_eV": 3.31, "r²SCAN_gap_with_the_coupling_eV": 3.31, "valence_top_at": "Z", "conduction_bottom_at": "Z", "valence_spin_splitting_meV": 0, "valence_spin_splitting_coefficient_α_eV_Å": 0, "conduction_spin_splitting_meV": 0, "conduction_spin_splitting_coefficient_α_eV_Å": 0}, "structure": {"origin_choice": 2, "cell": {"a": 4.073, "c": 6.756}, "sites": [["Ba", "2c", 0.25, 0.25, 0.2628], ["O", "2c", 0.25, 0.25, 0.656], ["H", "2a", 0.75, 0.25, 0], ["H", "2c", 0.25, 0.25, 0.7996]], "relaxed_in": "r²SCAN", "starting_structure": "a calculated one from the Open Quantum Materials Database"}, "ground_state": {"method": "r²SCAN", "program": "dft", "energy_above_hull_meV_per_atom": 0, "magnetic_order": "none"}, "notes_on_the_results": {"notes": ["Without the coupling, neither edge is a threefold level that lies clear of the other bands, so no split-off energy is given."]}, "run_times": {"this_property": ["r²SCAN+SOC single point with band energies (8 atoms, 96 k-points, with a search for the band edges over many further k-points): 8 s on 16 vCPUs (Intel Xeon)."]}}